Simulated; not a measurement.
{"formula": "MgNi2Ga3", "space_group": "Cmcm", "property": "Bader charges", "method": {"name": "r²SCAN, with Bader's analysis of the density", "program": "our DFT code", "known_error": "In our tests on over 100 crystals, our DFT code's and VASP's mean charges of an element differed by 0.01 e in the median, and by about 0.3 e at most, in perchlorates, where our DFT code's match a calculation with all the electrons."}, "notes": ["Sites are numbered by element in the order of the structure's list, and are given only where an element's atoms differ by 0.05 e or more.", "A Bader charge is not an oxidation state: in a salt it's usually smaller, and in an alloy it also counts how the atoms share the space.", "Our own script averages the atoms' charges, and gives any maximum of the density on a bond between two like atoms of a non-metal or metalloid to those atoms.", "Electrons between the atoms, as in an electride, count as an atom's unless the density has a maximum there."], "structure": {"cell": {"a": 8.665, "b": 8.105, "c": 5.082}, "sites": [["Mg", "4c", 0, 0.0958, 0.25], ["Ni", "8e", 0.2624, 0, 0], ["Ga", "4c", 0, 0.5025, 0.25], ["Ga", "8g", 0.1803, 0.7646, 0.25]], "relaxed_in": "r²SCAN", "starting_structure": "a calculated one from the Alexandria database"}, "values": {"mean_charges_e": {"Mg": 1.56, "Ni": -0.79, "Ga": 0.01}, "charges_of_unlike_sites_e": {"Ga1": 0.12, "Ga2": -0.05}, "mean_basin_volumes_Å3": {"Mg": 6.8, "Ni": 15.8, "Ga": 16.9}}, "ground_state": {"method": "r²SCAN", "program": "our DFT code", "energy_above_hull_meV_per_atom": 80, "magnetic_order": "none"}, "run_times": {"this_property": ["Our DFT code, r²SCAN single point with Bader charges (12 atoms, 480 k-points): 63 s on 4 vCPUs (Intel Xeon)."]}}